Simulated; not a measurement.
{"material": "amorphous Hf₉₃Ti₇ oxide", "nominal_atomic_percent": {"Hf": 31.0, "O": 66.67, "Ti": 2.33}, "how_its_cells_were_made": "The learned potential PET-MAD-S 1.6 cooled 6 melts of about 100 atoms (starting temperature 4300 to 4500 K) at 95 to 280 K/ps, with its pressure corrected to DFT's, to 45% of their starting temperature, and then to 300 K in a few ps. VASP, in r²SCAN+rVV10 without spin, then relaxed each glass's atoms and volume at 0 K. Springs kept the hot anions from pairing. So fast a quench leaves more disorder than a real glass has, and the composition may really crystallise or unmix.", "cell": "Number 6 of 6. One cell's values scatter about the glass's.", "atoms_in_the_cell": {"Hf": 31, "O": 66, "Ti": 2}, "structure": {"method": "A learned potential's quench, last relaxed in r²SCAN+rVV10 by our DFT code.", "cubic_cell_side_angstrom": 10.687, "positions_angstrom": {"Hf": [[9.17, 0.35, 4.57], [0.63, 4.66, 5.86], [7.13, 3.17, 8.96], [9.36, 1.14, 10.48], [8.84, 5.75, 3.67], [5.69, 5.86, 10.09], [6.81, 0.3, 6.86], [2.51, 2.23, 4.98], [3.28, 9.56, 5.14], [3.77, 1.83, 1.98], [4.09, 4.89, 2.24], [5.89, 7.39, 3.13], [7.19, 2.53, 1.91], [1.2, 10.36, 2.32], [0.98, 7.12, 2.58], [5.83, 7.46, 7.26], [2.01, 4.94, 10.48], [9.43, 5.14, 0.53], [0.57, 7.95, 9.98], [0.36, 2.97, 8.52], [3.25, 10.56, 10.03], [0.33, 2.9, 2.41], [8.64, 8.96, 1.63], [1.14, 10.44, 7.56], [6.46, 10.65, 0.05], [4.0, 2.54, 8.47], [10.43, 8.08, 6.06], [8.36, 8.64, 9.01], [2.71, 6.96, 7.35], [4.69, 4.51, 5.45], [5.89, 10.58, 3.77]], "O": [[9.12, 2.95, 1.19], [10.34, 8.78, 8.14], [1.85, 6.52, 9.14], [10.48, 6.95, 4.29], [4.02, 1.73, 10.44], [5.72, 6.38, 1.43], [5.84, 5.84, 6.31], [7.1, 6.86, 8.82], [9.72, 9.29, 10.57], [0.2, 0.94, 8.93], [7.52, 4.76, 10.44], [3.97, 0.76, 3.83], [3.83, 3.4, 3.78], [1.26, 3.75, 4.2], [6.86, 9.14, 2.56], [9.83, 2.08, 3.83], [8.2, 0.31, 1.28], [8.98, 6.91, 1.81], [4.89, 5.78, 3.87], [7.96, 0.03, 9.17], [9.51, 6.65, 9.6], [7.71, 4.46, 7.57], [9.32, 4.51, 5.23], [5.28, 4.11, 9.08], [5.17, 10.65, 5.84], [7.5, 10.06, 5.03], [2.32, 3.63, 8.96], [4.97, 9.77, 9.77], [7.04, 1.96, 10.6], [1.05, 2.8, 6.59], [2.83, 0.84, 8.28], [9.91, 9.78, 3.07], [10.31, 4.65, 7.74], [0.77, 6.53, 6.68], [7.27, 8.73, 0.05], [0.2, 3.96, 10.39], [5.94, 1.73, 8.07], [7.71, 4.12, 3.17], [0.25, 1.1, 1.13], [2.14, 0.42, 5.82], [2.88, 5.33, 6.2], [4.14, 8.15, 6.39], [2.58, 6.18, 2.65], [1.78, 8.71, 6.52], [7.02, 9.12, 7.5], [4.5, 6.83, 8.62], [0.66, 6.3, 0.65], [10.34, 4.89, 2.42], [3.87, 5.38, 0.23], [1.92, 9.27, 9.19], [1.77, 1.5, 3.12], [6.37, 3.35, 5.45], [1.85, 8.96, 3.72], [3.83, 2.86, 6.45], [5.62, 0.76, 1.82], [2.92, 10.68, 1.32], [7.31, 1.54, 3.69], [5.32, 3.32, 1.71], [7.45, 7.0, 4.2], [4.7, 8.85, 3.82], [8.77, 7.15, 6.77], [1.12, 8.64, 1.19], [10.31, 10.17, 5.97], [8.33, 1.6, 6.14], [2.4, 3.54, 1.46], [9.08, 2.64, 9.09]], "Ti": [[8.79, 5.77, 7.95], [7.98, 3.06, 4.92]]}}, "density": {"method": "The volume that VASP's r²SCAN+rVV10 gave after the learned potential's quench.", "known_error": "It was 4% from the measured density (root mean square) in 45 oxide glasses and dense films.", "g_per_cm3": 9.1}, "thermal_conductivity": {"method": "Calculated by the harmonic theory of Allen and Feldman, in r²SCAN+rVV10 without spin, by our plane-wave PAW DFT code. That relaxed the cell's atoms again at its volume, to 0.003 eV/Å, and found its force constants by perturbation theory, at 500 eV and Γ. They were interpolated to 4×4×4 wavevectors, with the long-ranged forces of the Born charges. A mode's diffusivity sums its couplings to the others by the heat flux, and we gave that sum's delta function a Gaussian's standard deviation of 1.1 meV, which is four spacings of the lower half of the modes. The modes have Bose–Einstein statistics, and the structure is frozen at every temperature. Anharmonicity, the long free paths of sound waves, any electrons' heat and a film's interfaces are left out.", "known_error": "It usually reads low, and it failed its check on films. For about 55 bulk oxide glasses at room temperature, it gave a median 0.8 of the measured value, and 0.65 to 1.1 for eight in ten. About a quarter of those were measured as diffusivities, which we multiplied by our own heat capacities. For 19 oxide and nitride films the median was 0.8 too, but that range was 0.5 to 1.6, and it predicted the changes between one laboratory's films no better than assuming none. In–Zn and In–Ga–Zn oxides read 0.45 to 0.75, and no oxide of Hf or Zr could be checked. Other temperatures are nearly unchecked, and the cold values can be much lower still, as Si₃N₄'s was at 100 K.", "at_300_k_w_per_m_k": 0.856, "along_x_y_and_z_at_300_k_w_per_m_k": [0.899, 0.876, 0.793], "by_temperature_w_per_m_k": {"100 K": 0.422, "150 K": 0.582, "200 K": 0.703, "250 K": 0.792, "300 K": 0.856, "400 K": 0.937, "500 K": 0.982, "600 K": 1.01}}, "dielectric_response": {"method": "Perturbation theory in r²SCAN+rVV10 by our DFT code, on a shifted 2×2×2 mesh, with the ions' part from the harmonic modes at Γ. One soft mode can dominate that part in a cell.", "known_error": "These weren't themselves checked against measurements. In 356 oxide cells both constants were a median 2% above those of a method in VASP, whose static constant erred by about 25% against measured oxides. That one was 1.6 to 1.8 times too high for five of nine films with much La or Zr, and only 0.4 to 0.6 of the four highest measured constants, those of Nb₂O₅, SrTa₂O₆, LaLuO₃ and a bismuth borate.", "electronic_dielectric_constant": 4.41, "static_dielectric_constant": 20.0, "mean_born_charges_e": {"Hf": 5.05, "O": -2.51, "Ti": 4.56}}, "notes_on_the_results": {"remarks": ["1 of the 6 melts showed Bragg peaks at first, and ended amorphous only when cooled again, faster."]}, "run_times": ["r²SCAN+rVV10 relaxation, perturbation theory with a field and Allen–Feldman sums in our DFT code (99 atoms): 878 s on 16 vCPUs (AMD EPYC)."]}